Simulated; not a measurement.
{"formula": "MnS2", "space_group": "Pnnm", "property": "magnetocrystalline anisotropy and orbital moments", "method": {"name": "r²SCAN with spin–orbit coupling, in the projected form, by second variation, summed by tetrahedra, without the spins' canting", "program": "dft", "known_error": "On 20 ferromagnetic metals in our tests, given their measured structures and orders, it had the measured easy direction for 16 and the anisotropy constant within a factor of two for 10, but another order can reverse its sign. r²SCAN has no unique form for spins that can tilt. On 60 random magnets with small cells, in the DFT code but with smearing, older PAW data and coarser k-meshes, the spin–orbit part in its multicollinear form, which we trust less, differed from the projected form's by a median of 21%, and had the other sign for 6."}, "notes": ["These values belong to the calculated collinear order, which may well not be the real one, and another order would have others.", "The anisotropy field is 2K/M, the magnetic hardness is √(K/μ₀M²), and the bound on the energy product is for a coercivity as large as that field.", "The anisotropy is for 0 K, and includes the dipolar energy. We haven't tested the orbital moments against measurements.", "The remaining notes are on the crystal's structure and ground state.", "Without a U, r²SCAN can turn an insulating sulfide or selenide with moments into a metal, as r²SCAN did GaV₄S₈ in our tests, though most such metals had no gap in HSE06 either.", "r²SCAN can give a metal moments that are too large, or that the real one lacks, and can choose the wrong order.", "r²SCAN's large moments on Mn made several metals' volumes over 5% too large in our tests."], "values": {"anisotropy_constant_MJ_per_m3": 0.051, "anisotropy_energy_meV_per_magnetic_atom": 0.017, "easy_axis": "a", "hard_axis": "c", "direction_is_clear_of_the_k_point_error": true, "anisotropy_field_T": 0.19, "magnetic_hardness_parameter": 0.38, "bound_on_the_energy_product_kJ_per_m3": 73, "spin_magnetisation_T": 0.67, "orbital_moments_μB": {"spins along a": {"Mn": 0.004}, "spins along b": {"Mn": 0.004}}}, "structure": {"cell": {"a": 5.058, "b": 5.936, "c": 3.481}, "sites": [["Mn", "2a", 0, 0, 0], ["S", "4g", 0.223, 0.3685, 0]], "relaxed_in": "r²SCAN", "starting_structure": "a calculated one from the Materials Project"}, "ground_state": {"method": "r²SCAN", "program": "dft", "energy_above_hull_meV_per_atom": 160, "magnetic_order": "ferromagnetic"}, "notes_on_the_results": {"notes": ["Spin–orbit coupling is added to the collinear state by second variation. In r²SCAN the spin moments within atomic spheres are Mn 3.49, S −0.28 μB.", "The easiest direction is a. Spins along b cost 0.0166 meV per magnetic atom more, and along c, the hardest, 0.1419. The barrier between the first two is K = 0.051 MJ/m³, to within about 0.004 from the k-points and how they are summed.", "In meV per magnetic atom, the energy along b less that along a is made of +0.0185 from spin–orbit coupling in second variation with smearing, −0.0007 from removing the smearing and −0.0012 from the dipolar fields between the atoms (without a sample's shape). Half the change in each element's spin–orbit energy is Mn +0.0166, S +0.0026. That splits what two elements cause together equally between them, and would add up to the first part if second order were exact.", "Orbital moments are means over a site's atoms, projected on orthogonalised (Löwdin) atomic orbitals, in second variation, and positive where parallel to the atom's spin.", "The dipolar part is summed over the spin density of the run without spin–orbit coupling. It leaves out each atom's field on itself, taking an atom to be all the points that lie nearest to it. With touching spheres as the atoms, it would be −0.0011 meV per magnetic atom, in place of −0.0012.", "In its projected form, r²SCAN sees the spin density only along the direction that is being tested, so a tilt of the spins away from that direction has no exchange field. Symmetry lets the spins cant when they lie along some of these directions. The projected form leaves out the energy of that canting, which can exceed the whole anisotropy, and reverse its sign.", "The finest k-mesh has 3,456 points. The directions' energies are summed on it by tetrahedra, which have no smearing but converge more slowly with the k-mesh. The density, the spin and orbital moments and the elements' shares have a Gaussian smearing of 0.1 eV. The PAW data and the cutoff, of 528 eV, are the defaults of the DFT code.", "The remaining notes are on the crystal's structure and ground state.", "The crystal lies 160 meV per atom above another structure of this formula, one built by analogy with a form of VS₂, in space group P-3m1."]}, "run_times": {"this_property": ["r²SCAN single point (6 atoms, 432 k-points, spin-polarised): 31 s on 4 vCPUs (Intel Xeon).", "NumPy and SciPy, dipolar sum over the spin density: 4 s on 4 vCPUs (Intel Xeon).", "r²SCAN single point with force-theorem magnetic anisotropy, continued from the converged state (6 atoms, 432 k-points, 3,456-point k-mesh for the non-self-consistent bands, spin-polarised): 3.6 min on 4 vCPUs (Intel Xeon).", "Together these used 17 vCPU-minutes."]}}